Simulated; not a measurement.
{"formula": "Na3AgSn2O6", "space_group": "C2/m", "property": "relaxed structure and formation energy", "method": {"name": "r²SCAN", "program": "dft", "known_error": "On oxides and halides in our tests, it missed measured formation enthalpies by 0.07 eV per atom and volumes by 1% on average. Its competing phases and elements may have used any of our builds. Put on one zero, their energies agreed within 0.13 meV per atom in nine of ten, but about one magnetic run in fifty ended in another state."}, "notes": ["A learned potential took the relaxation's first steps, and DFT finished it. No distortion of lower symmetry was looked for, except any that an order of spins or orbitals brings, so the crystal may be unstable against one.", "The values with spin–orbit coupling rest on a further run, with no atom moved. All the others leave it out.", "The hull is built from a list of measured and predicted phases of these elements, in the same method. Most of those were relaxed by a learned potential and then loosely by DFT, which in a few left the potential's cell as it was.", "In our tests the cohesive energies of 22 transition metals missed by 0.4 eV per atom on average, and a compound carries its elements' errors in proportion.", "A label such as Na1 counts that element's sites, in the structure's order.", "The formation energy is relative to bcc Na, fcc Ag, grey Sn and O₂ molecules.", "Our list of phases has no other structure of this formula, so none was compared.", "r²SCAN puts Cu's and Ag's filled d levels too high, so such a compound's gap is typically 0.8 to 1.5 eV too narrow, and can close."], "values": {"formation_energy_eV_per_atom": -1.655, "energy_above_hull_meV_per_atom": 40, "cohesive_energy_eV_per_atom": 4.13, "band_gap_eV": 1.27, "gap_is_direct": true, "least_direct_gap_eV": 1.27, "density_g_per_cm3": 5.68, "volume_Å3_per_atom": 12.43, "magnetic_order": "none", "formation_energy_with_spin_orbit_eV_per_atom": -1.651, "band_gap_with_spin_orbit_eV": 1.25, "least_direct_gap_with_spin_orbit_eV": 1.25, "dimensions_of_bonding": 3, "is_polar": false, "nearest_neighbours_Å": {"Sn–O": 2.1, "Na–O": 2.25, "Ag–O": 2.45}, "neighbours": {"Na1": "6 O (2 at 2.25 and 4 at 2.54 Å, the nearest two 180° apart) [NaO₆ octahedron, uneven bonds, angles 78 to 102°]", "Na2": "6 O (2 at 2.29, 2 at 2.45 and 2 at 2.61 Å) [NaO₆ octahedron, uneven bonds, angles 76 to 105°]", "Ag": "6 O (4 at 2.45 and 2 at 2.46 Å) [AgO₆ octahedron, angles 81 to 99°]", "Sn": "6 O (2 at 2.10 and 4 at 2.11 Å) [SnO₆ octahedron, angles 79 to 99°]", "O1": "2 Sn at 2.11 Å, 3 Na (1 at 2.25 and 2 at 2.45 Å) and 1 Ag at 2.46 Å", "O2": "2 Sn at 2.10 and 2.11 Å, 3 Na (1 at 2.29, 1 at 2.54 and 1 at 2.61 Å) and 1 Ag at 2.45 Å"}, "shortest_distances_of_other_pairs_Å": {"Na–Na": 2.99, "Ag–Sn": 3.22, "Sn–Sn": 3.24, "Na–Ag": 3.26, "Na–Sn": 3.29}, "lowest_mixture_of_other_formulas": [{"formula": "Na2SnO3", "space_group": "C2/m", "share_of_atoms": 0.75, "formation_energy_eV_per_atom": -1.925, "structure_is_from": "the Materials Project"}, {"formula": "Ag2O", "space_group": "Pn-3m", "share_of_atoms": 0.125, "formation_energy_eV_per_atom": -0.148, "structure_is_from": "the Materials Project"}, {"formula": "SnO2", "space_group": "P4_2/mnm", "share_of_atoms": 0.125, "formation_energy_eV_per_atom": -1.869, "structure_is_from": "the Materials Project"}], "energy_above_that_mixture_meV_per_atom": 40}, "structure": {"cell": {"a": 5.632, "b": 9.703, "c": 5.8, "beta": 109.77}, "sites": [["Na", "2a", 0, 0, 0], ["Na", "4g", 0, 0.346, 0], ["Ag", "2d", 0, 0.5, 0.5], ["Sn", "4h", 0, 0.1677, 0.5], ["O", "4i", 0.1914, 0, 0.7166], ["O", "8j", 0.2327, 0.1914, 0.2848]], "relaxed_in": "r²SCAN", "before_relaxation": {"source": "a calculated one, made by putting other elements into a structure from the Materials Project or the Crystallography Open Database and relaxing it with the learned potential PET-OMat", "space_group": "C2/m", "cell": {"a": 5.707, "b": 9.849, "c": 5.886, "beta": 109.34}, "sites": [["Na", "2a", 0, 0, 0], ["Na", "4g", 0, 0.3452, 0], ["Ag", "2d", 0, 0.5, 0.5], ["Sn", "4h", 0, 0.1677, 0.5], ["O", "4i", 0.191, 0, 0.7161], ["O", "8j", 0.2339, 0.1914, 0.2846]]}}, "notes_on_the_results": {"notes": ["Through its 6 O, each Na shares edges with 6 Na, 2 Ag and 4 Sn, and corners with 2 Ag and 4 Sn. Through its 6 O, Ag shares edges with 6 Na and 6 Sn, and corners with 6 Na. Through its 6 O, Sn shares edges with 6 Na, 3 Ag and 3 Sn, and corners with 6 Na.", "No moments survive from a start with parallel spins.", "The band gap is direct, at Γ."]}, "run_times": {"relaxation_and_ground_state": ["r²SCAN single point, 3 runs (12 atoms): from 5 s (36 k-points) to 20 s (256 k-points) on 4 vCPUs (Intel Xeon), summing to 36 s.", "r²SCAN relaxation (12 atoms, 63 k-points, 5 steps): 12 s on 4 vCPUs (Intel Xeon 6975P-C).", "r²SCAN single point with band energies (12 atoms, 63 k-points, bands at 135 k-points): 5 s on 16 vCPUs (Intel Xeon).", "r²SCAN single point with band energies (12 atoms, 63 k-points, bands at 16 k-points): 8 s on 4 vCPUs (Intel Xeon).", "r²SCAN+SOC single point with band energies (12 atoms, 36 k-points, bands at 11 k-points): 6 s on 16 vCPUs (Intel Xeon).", "Together these used 6.7 vCPU-minutes."]}}